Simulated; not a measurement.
{"formula": "ZnMnN", "space_group": "R3m", "property": "altermagnetism and spin splitting", "method": {"name": "r²SCAN", "program": "dft", "known_error": "Its classing of a given order agreed with a second analysis for all 137 antiferromagnets in our tests, so it is as sure as the calculated order and structure."}, "notes": ["The remaining notes are on the crystal's structure and ground state.", "r²SCAN can give a metal moments that are too large, or that the real one lacks, and can choose the wrong order."], "caution": "The crystal's structure or ground state is in some doubt; see the notes after the results.", "values": {"is_altermagnet": false, "largest_spin_moment_within_a_sphere_μB": 2.48}, "structure": {"cell": {"a": 2.879, "c": 14.817}, "sites": [["Zn", "3a", 0, 0, 0], ["Mn", "3a", 0, 0, 0.475], ["N", "3a", 0, 0, 0.8687]], "relaxed_in": "r²SCAN", "starting_structure": "a calculated one from the Alexandria database"}, "ground_state": {"method": "r²SCAN", "program": "dft", "energy_above_hull_meV_per_atom": 132, "magnetic_order": "antiferromagnetic"}, "notes_on_the_results": {"notes": ["In the calculated order, spins are opposed in 2/3 of the Mn–Mn pairs at 2.88 Å. The real crystal's pattern can be another.", "It isn't an altermagnet, since a translation takes one spin's atoms to the other's, which makes the two spins' bands the same at every k-point. None of the orders that were searched is one.", "The remaining notes are on the crystal's structure and ground state.", "In its magnetic order, a distortion strains the crystal by up to 1.3% and shifts atoms by up to 0.02 Å, which is averaged out in the structure that is given."]}}